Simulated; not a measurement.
{"formula": "Hf3Zn3Al", "space_group": "Imm2", "property": "optical response and colour of a metal", "method": {"name": "r²SCAN", "program": "dft", "known_error": "In our tests on 21 metals, its reflectance near 633 nm missed the measured one by 4 percentage points in the median, but by 19 to 28 in copper, TiN and AuAl₂, and in an earlier test by 38 in VN."}, "notes": ["The spectrum is that of independent particles, without local fields or spin–orbit coupling. The free electrons' damping isn't calculated, but taken as 0.1 eV. The transitions between bands are smeared by 0.1 eV, and their lifetimes, which would smooth peaks and dips, are left out.", "A reflectance is a flat surface's at normal incidence, and the colour is that of its mirror reflection in daylight. They and ε are means over polarisations. The film is free-standing and has that mean ε, and the sunlight is AM1.5G. The sphere is far smaller than the wavelength, and a value for a range is a mean over photon energy.", "The lowest plasmon is taken as the first energy at which ε₁ rises through zero with an ε₂ under 2, or under 5 if that zero is sharp. The strongest peak of energy loss can lie far higher. Over 8 eV ε₁ often grazes zero, so the plasmon can be many eV wide, and another zero could have counted. Its energy hasn't been tested against measurement."], "structure": {"cell": {"a": 3.221, "b": 4.179, "c": 18.361}, "sites": [["Hf", "2a", 0, 0, 0], ["Hf", "2a", 0, 0, 0.4035], ["Hf", "2b", 0, 0.5, 0.1988], ["Zn", "2a", 0, 0, 0.5599], ["Zn", "2a", 0, 0, 0.8425], ["Zn", "2b", 0, 0.5, 0.6326], ["Al", "2b", 0, 0.5, 0.768]], "relaxed_in": "r²SCAN", "starting_structure": "a calculated one from the Alexandria database"}, "values": {"unscreened_plasma_energy_of_free_electrons_eV": 3.85, "least_unscreened_plasma_energy_over_polarisations_eV": 2.19, "polarisation_of_plasmon_and_onset": "along a", "lowest_plasmon_eV": 16.33, "interband_onset_eV": null, "reflectance_percent": {"450 nm": 46, "550 nm": 46, "633 nm": 47, "650 nm": 47}, "permittivity_at_633_nm": {"ε1": 2.4, "ε2": 15}, "interband_ε2": {"0.5 eV": 48, "0.75 eV": 36, "1 eV": 27, "1.25 eV": 20, "1.5 eV": 18, "2 eV": 14, "3 eV": 11, "5 eV": 12}, "colour_CIELAB": {"L*": 73, "a*": 1, "b*": 1, "C*": 2}, "sunlight_absorbed_by_an_opaque_piece_percent": 46, "daylight_through_a_10_nm_film_percent": 31, "width_of_hyperbolic_range_eV": 0.0, "absorption_of_a_small_sphere_in_water_um2_per_um3": {"400 to 700 nm": 17, "700 to 1350 nm": 6.7}, "mean_interband_ε2_from_800_to_2500_nm": 29}, "ground_state": {"method": "r²SCAN", "program": "dft", "energy_above_hull_meV_per_atom": 36, "magnetic_order": "none"}, "notes_on_the_results": {"notes": ["The free electrons' plasma energy is 3.85 eV (5.4 along a, 3.2 along b and 2.2 along c). The plasmon is given for light polarised along a, where the crystal conducts best. That polarisation's ε₁ first rises through zero at 2.31 eV, but with an ε₂ of 12 that is too damped to count as a plasmon. The lowest zero that is sharp, or has little loss, is the plasmon at 16.33 eV.", "Up to 8 eV, the mean ε₂ of the transitions between bands has a local peak of 13 at 3.9 eV. For light polarised along a, the ε₂ of the transitions between bands is already over 1 at 0.3 eV, the lowest energy that is looked at, so no onset is given. A clear window, in which it stays under 1 just above the plasmon, is looked for only where the plasmon lies under 5 eV.", "At 633 nm, by axis, ε is −1.5 + 13i along a, 5.6 + 17i along b and 3.1 + 13i along c. Depending on the polarisation, it reflects 49% along a, 47% along b and 44% along c, a contrast of 6 points by the unrounded values.", "The absorption of a small sphere of it in water has no strong, clear peak between 0.5 and 5 eV, but rises to 39 μm² per μm³ by 5 eV. The sphere's plasmon needs ε₁ near −3.5 and a small ε₂.", "From 0.99 eV to 2.30 eV, ε₁ is negative for one polarisation and positive for another, and that is the widest of several such stretches. But to count as hyperbolic it has to be larger in size than ε₂ in both, and no such range is 0.05 eV wide. Within that stretch it comes nearest at 1.74 eV, where ε is −3.9 + 14i along a, 4.7 + 16i along b and 1.9 + 16i along c."]}, "run_times": {"this_property": ["r²SCAN single point with independent-particle optics (7 atoms, 512 k-points, 113 bands, k·p interpolation between the k-points): 2.2 min on 4 vCPUs (AMD EPYC)."]}}